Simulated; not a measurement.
{"formula": "Zr2FePdSb2", "space_group": "I-42d", "property": "lattice thermal conductivity", "of": {"temperature_K": 300}, "method": {"name": "the phonons' Boltzmann equation with three-phonon, four-phonon and isotope scattering, and wave-like tunnelling between branches, on forces from r²SCAN", "program": "The DFT code, phono3py 4.13 and FourPhonon 1.3, with our own scripts for the force constants", "known_error": "In our test of r²SCAN near 300 K on 44 crystals that are bonded in three dimensions, it lay typically 13% above single crystals' measured values and 50% above polycrystals', and one in ten was off by a factor of 2."}, "notes": ["The crystal is taken as perfectly ordered, and any mixing of its elements on one kind of site, as in a solid solution, would usually lower the conductivity, and greatly if their masses differ widely.", "The conductivity is a mean over directions, for the perfect lattice as it is at 0 K, whether or not that survives to this temperature.", "The force constants were fitted to the forces in 118 randomly displaced supercells, with Born charges found by perturbation theory with r²SCAN.", "The strongest bonds set the cubic forces' share, which says little of a loosely held atom.", "The carriers' medians are weighted by the heat that each mode carries, and that of the free path needn't be the product of the other two. These medians follow whichever modes still carry the heat, so more scattering can raise them.", "Branches are counted from the lowest at each wavevector.", "The phonons' mesh has 810 wavevectors, and a listed mode's share of the heat is that of all its equivalent wavevectors together. The modes nearest Γ also stand for the longer waves that the mesh misses, so their shares, and those of the lowest frequencies, depend on the mesh.", "Tunnelling between branches is in the conductivity, and is left out of the shares of the heat and of the medians.", "Wavevectors q are in the reciprocal axes of the conventional cell.", "The values leave out spin–orbit coupling."], "caution": "The crystal's structure or ground state is in some doubt; see the notes after the results.", "structure": {"cell": {"a": 6.241, "c": 12.358}, "sites": [["Zr", "8d", 0.2376, 0.25, 0.125], ["Fe", "4a", 0, 0, 0], ["Pd", "4b", 0, 0, 0.5], ["Sb", "8d", 0.7644, 0.25, 0.125]], "relaxed_in": "r²SCAN", "starting_structure": "a calculated one from the Open Quantum Materials Database"}, "values": {"conductivity_W_per_m_K": 10, "conductivity_by_axis_W_per_m_K": {"a": 10, "b": 10, "c": 9.8}, "isotopically_pure_conductivity_W_per_m_K": 10, "conductivity_in_100_nm_grains_W_per_m_K": 6.1, "frequency_below_which_heat_is_carried_in_100_nm_grains_cm-1": {"50%": 84, "90%": 172}, "percent_of_heat_by_the_lowest_three_branches_in_100_nm_grains": 58, "lattice_thermal_diffusivity_mm2_per_s": 5.1, "isochoric_heat_capacity_MJ_per_m3_K": 1.95, "heat_carriers": {"median_free_path_nm": 51, "median_speed_km_per_s": 2.7, "median_lifetime_ps": 17, "percent_of_heat_capacity_that_carries_half_the_heat": 1.7}, "frequency_below_which_heat_is_carried_cm-1": {"50%": 67, "90%": 144}, "percent_of_heat_by_frequency_cm-1": {"0 to 20": 6, "20 to 40": 17, "40 to 60": 19, "60 to 80": 20, "80 to 100": 13, "100 to 120": 5, "120 to 140": 10, "140 to 160": 3, "160 to 180": 3, "over 180": 5}, "percent_of_heat_by_branch": {"1": 22, "2": 23, "3": 27, "4": 3, "5": 1, "6": 1, "7 to 36": 23}, "modes_that_carry_the_most_heat": [{"branch": 3, "at": "q = (1/9, 0, 1/5)", "equivalent_wavevectors": 8, "frequency_cm-1": 42, "speed_km_per_s": 5.1, "lifetime_ps": 52, "percent_of_heat": 3.8}, {"branch": 3, "at": "q = (1/9, 0, 0)", "equivalent_wavevectors": 4, "frequency_cm-1": 32, "speed_km_per_s": 5.3, "lifetime_ps": 79, "percent_of_heat": 3.7}, {"branch": 1, "at": "q = (1/9, 0, 0)", "equivalent_wavevectors": 4, "frequency_cm-1": 16, "speed_km_per_s": 2.8, "lifetime_ps": 170, "percent_of_heat": 2.1}, {"branch": 3, "at": "q = (1/9, 1/9, 1/5)", "equivalent_wavevectors": 8, "frequency_cm-1": 52, "speed_km_per_s": 5.0, "lifetime_ps": 34, "percent_of_heat": 2.1}, {"branch": 3, "at": "q = (2/9, 1/9, 1/5)", "equivalent_wavevectors": 16, "frequency_cm-1": 73, "speed_km_per_s": 4.7, "lifetime_ps": 20, "percent_of_heat": 1.8}, {"branch": 1, "at": "q = (1/9, 0, 1/5)", "equivalent_wavevectors": 8, "frequency_cm-1": 23, "speed_km_per_s": 2.8, "lifetime_ps": 85, "percent_of_heat": 1.8}, {"branch": 2, "at": "q = (1/9, 0, 0)", "equivalent_wavevectors": 4, "frequency_cm-1": 17, "speed_km_per_s": 2.8, "lifetime_ps": 130, "percent_of_heat": 1.8}, {"branch": 3, "at": "q = (1/9, 1/9, 0)", "equivalent_wavevectors": 4, "frequency_cm-1": 44, "speed_km_per_s": 5.1, "lifetime_ps": 44, "percent_of_heat": 1.6}], "heat_capacity_weighted_anharmonic_linewidth_percent_of_frequency": 0.56, "cubic_forces_at_classical_thermal_displacements_percent_of_harmonic": 13, "four_phonon_percent_of_heat_carrying_phonons_scattering": 3, "tunnelling_percent_of_conductivity": 3}, "ground_state": {"method": "r²SCAN", "program": "dft", "energy_above_hull_meV_per_atom": 0, "magnetic_order": "none"}, "notes_on_the_results": {"notes": ["The conductivity would be 3% higher without four-phonon scattering, and 1% lower in the relaxation-time approximation.", "Our own correction for the longest sound waves, which phono3py's mesh samples poorly, gives 10% of the conductivity.", "The grains' walls are taken to scatter every phonon. The conductivity in grains includes 0.26 W/(m K) of tunnelling, which was calculated again with the walls' scattering added to the modes' widths.", "By the fitted force constants, the lowest optical mode at Γ is 98 cm⁻¹, with 59% of its kinetic energy on Sb and 41% on Zr; and the lowest mode of the waves that double the cell, at the zone-boundary point q = (0, 0, 1), is 68 cm⁻¹, moving the atoms mostly perpendicular to c, with 45% of its kinetic energy on Sb, 32% on Zr and 16% on Pd. A mode can be low because its atoms are heavy, so these shares needn't show which atom is held most loosely.", "A separate calculation of its harmonic spectrum, by frozen waves, found no imaginary mode at its own wavevectors.", "The remaining notes are on the crystal's structure and ground state.", "Without spin–orbit coupling, a narrow gap in r²SCAN of a compound of Sb, Te, Hg or Tl can be too wide as well as too narrow."]}, "run_times": {"this_property": ["Drawing of randomly displaced supercells: 1 s on 4 vCPUs (AMD EPYC).", "r²SCAN single point, 112 runs: from 12 s (36 atoms, 12 k-points) to 44 s (60 atoms, 16 k-points) on 16 vCPUs, summing to 42 min.", "r²SCAN single point, 10 runs (36 atoms, 9 k-points): 32 to 40 s each on 4 vCPUs (AMD EPYC), summing to 5.9 min.", "r²SCAN DFPT permittivity and Born charges with their ground state (12 atoms, 5×5×5 k-mesh, further k-points of its own for the field's response): 23 s on 16 vCPUs (AMD EPYC).", "phono3py and FourPhonon, phonon Boltzmann transport with three-phonon scattering and randomly sampled four-phonon processes, after a fit of force constants to given forces (12 atoms, 810 three-phonon q-points): 3.7 min on 16 vCPUs (AMD EPYC).", "Together these used 13 vCPU-hours."]}}